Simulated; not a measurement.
{"formula": "Cu6ZrWS8", "space_group": "F-43m", "property": "large polarons", "method": {"name": "r²SCAN, by Fröhlich's model and Feynman's solution of it, from the band masses, the Born charges and the vibrations at Γ", "program": "dft", "known_error": "In our tests on six simple semiconductors and halides, the electrons' coupling lay within 20% of the value that follows from measurements in five (listed by Devreese, arXiv:cond-mat/0004497) and was half of it in CuCl (whose measured phonon we took from memory), and holes, edges of d or f bands and compounds of Pb, Bi or Po weren't tested."}, "notes": ["Spin–orbit coupling is left out. Where an edge is made of the levels of W, other than s levels, it can change that carrier's mass severalfold, and the other values change with the mass.", "Masses are in electron masses, at the polar phonons' energy from each band edge, and α is the Fröhlich coupling. The model leaves out short-range forces, which can trap a carrier whatever its α.", "The remaining notes are on the crystal's structure and ground state.", "r²SCAN puts Cu's and Ag's filled d levels too high, so such a compound's gap is typically 0.6 to 1.1 eV too narrow, and can close."], "caution": "Some of these results are doubtful; see the notes after them.", "structure": {"cell": {"a": 10.996}, "sites": [["Cu", "24f", 0.2539, 0, 0], ["Zr", "4a", 0, 0, 0], ["W", "4b", 0.5, 0.5, 0.5], ["S", "16e", 0.1258, 0.1258, 0.1258], ["S", "16e", 0.6185, 0.6185, 0.6185]], "relaxed_in": "r²SCAN", "starting_structure": "a calculated one, made by putting other elements into a structure from the Materials Project or the Crystallography Open Database and relaxing it with the learned potential PET-OMat"}, "values": {"electron_frohlich_coupling": 0.349, "electron_polaron_binding_meV": 12, "electron_polaron_mass_m_e": 2.3, "hole_frohlich_coupling": 0.223, "hole_polaron_binding_meV": 8.0, "hole_polaron_mass_m_e": 0.96, "mean_longitudinal_polar_phonon_meV": 36}, "ground_state": {"method": "r²SCAN", "program": "dft", "energy_above_hull_meV_per_atom": 32, "magnetic_order": "none"}, "notes_on_the_results": {"notes": ["ε∞ is 6.14 and ε₀ is 6.61, and 1/ε∞ − 1/ε₀, as a mean over directions, is 0.0116. The longitudinal polar modes that screen most lie between 12 and 53 meV. One mean stands for them only roughly.", "Electrons: the conductivity mass is 2.2, and α uses ⟨√m⟩² = 2.2. Summed over the polar modes, α is 0.35, and with a mean phonon of 36 meV the length √(ħ/2mω) is 6.9 Å. The polaron is bound by 12.5 meV, and its mass is 2.3.", "Holes: the conductivity mass is 0.93, and α uses ⟨√m⟩² = 0.92, over 3 bands. Summed over the polar modes, α is 0.22, and with a mean phonon of 36 meV the length √(ħ/2mω) is 10.8 Å. The polaron is bound by 8.0 meV, and its mass is 0.96. By direction and band, the masses run from about 0.60 to 2.6 or more, so one mass stands for them only roughly.", "With so narrow a calculated gap, ε∞ and a light band's mass can be far off, and the polarons' values with them."]}, "run_times": {"this_property": ["r²SCAN DFPT Γ-point phonons, permittivity and Born charges with their ground state (16 atoms, 4×4×4 k-mesh, further k-points of its own for the field's response): 45 s on 16 vCPUs (AMD EPYC).", "r²SCAN single point with band energies, 2 runs (16 atoms, 3×3×3 k-mesh): 12 s (bands at 49 k-points) and 13 s (bands at 56 k-points) on 16 vCPUs (AMD EPYC).", "Together these used 19 vCPU-minutes."]}}